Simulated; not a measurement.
{"formula": "AgSn", "space_group": "P2_1/m", "property": "relaxed structure and formation energy", "method": {"name": "r²SCAN", "program": "dft", "known_error": "On alloys and other crystals with few anions or none in our tests, it missed measured formation enthalpies by 0.05 eV per atom and volumes by 1.5% on average. Its competing phases and elements may have used any of our builds. Put on one zero, their energies agreed within 0.13 meV per atom in nine of ten, but about one magnetic run in fifty ended in another state."}, "notes": ["A learned potential took the relaxation's first steps, and DFT finished it. No distortion of lower symmetry was looked for, except any that an order of spins or orbitals brings, so the crystal may be unstable against one.", "The values with spin–orbit coupling rest on a further run, with no atom moved. All the others leave it out.", "The hull is built from a list of measured and predicted phases of these elements, in the same method. Most of those were relaxed by a learned potential and then loosely by DFT, which in a few left the potential's cell as it was.", "In our tests the cohesive energies of 22 transition metals missed by 0.4 eV per atom on average, and a compound carries its elements' errors in proportion.", "The states at the Fermi level are averaged over about 0.1 eV.", "The formation energy is relative to fcc Ag and grey Sn.", "r²SCAN puts grey tin, the reference for Sn, about 0.1 eV per atom too far below white tin, the metal (against the real difference in Mehl et al., arXiv:2010.07168). So a metal's formation energy can be about 0.1 eV too high for each Sn atom, as our fit to measured intermetallics also finds, with a wide scatter. That changes its energy above the hull only where elemental Sn is a competing phase."], "structure": {"cell": {"a": 4.752, "b": 3.288, "c": 5.979, "beta": 109.86}, "sites": [["Ag", "2e", 0.1951, 0.25, 0.1887], ["Sn", "2e", 0.2655, 0.25, 0.7069]], "relaxed_in": "r²SCAN", "before_relaxation": {"source": "a calculated one from the Alexandria database", "space_group": "P2_1/m", "cell": {"a": 4.658, "b": 3.386, "c": 5.933, "beta": 104.97}, "sites": [["Ag", "2e", 0.1832, 0.25, 0.1803], ["Sn", "2e", 0.2799, 0.25, 0.6905]]}}, "values": {"formation_energy_eV_per_atom": 0.115, "energy_above_hull_meV_per_atom": 115, "cohesive_energy_eV_per_atom": 2.95, "band_gap_eV": 0.0, "states_at_fermi_level_per_eV_per_atom": 0.36, "unenhanced_sommerfeld_coefficient_mJ_per_K2_per_mol_of_atoms": 0.85, "density_g_per_cm3": 8.56, "volume_Å3_per_atom": 21.97, "magnetic_order": "none", "formation_energy_with_spin_orbit_eV_per_atom": 0.118, "band_gap_with_spin_orbit_eV": 0.0, "states_at_fermi_level_with_spin_orbit_per_eV_per_atom": 0.36, "dimensions_of_bonding": 3, "is_polar": false, "nearest_neighbours_Å": {"Ag–Ag": 2.9, "Ag–Sn": 2.93}, "neighbours": {"Ag": "4 Ag (2 at 2.90 and 2 at 3.29 Å) and 6 Sn at 2.93 to 3.01 Å", "Sn": "6 Ag at 2.93 to 3.01 Å and 4 Sn (2 at 3.29 and 2 at 3.31 Å)"}, "lowest_mixture_of_other_formulas": [{"formula": "Ag", "share_of_atoms": 0.5}, {"formula": "Sn", "share_of_atoms": 0.5}], "energy_above_that_mixture_meV_per_atom": 115}, "notes_on_the_results": {"notes": ["Another structure of this formula, one built by analogy with a form of AuSn, in space group P6_3/mmc, lies 16 meV per atom below the crystal. That structure has a formation energy of 0.099 eV per atom and 23.1 Å³ per atom, and is listed with 4 atoms in its primitive cell. On its own mesh of k-points, that structure's gap is zero in r²SCAN.", "No lower state came from starting with parallel spins."]}, "run_times": {"relaxation_and_ground_state": ["The learned potential PET-MAD, first guess at the structure, which DFT may not use (4 atoms): 20 s on 4 vCPUs (AMD EPYC).", "r²SCAN single point, 4 runs (4 atoms): from 7 s (100 k-points, spin-polarised) to 19 s (360 k-points, spin-polarised, light settings) on 4 vCPUs (Intel Xeon), summing to 48 s.", "r²SCAN relaxation (4 atoms, 420 k-points, 7 steps): 26 s on 4 vCPUs (Intel Xeon).", "r²SCAN relaxation (4 atoms, 2,400 k-points, 7 steps): 38 s on 16 vCPUs (Intel Xeon).", "r²SCAN single point with band energies (4 atoms, 504 k-points, bands at 659 k-points): 13 s on 16 vCPUs (Intel Xeon).", "r²SCAN single point with density of states (4 atoms, 1,600 k-points): 17 s on 16 vCPUs (Intel Xeon).", "r²SCAN+SOC single point with density of states (4 atoms, 1,600 k-points): 56 s on 16 vCPUs (AMD EPYC).", "Together these used 39 vCPU-minutes."]}}